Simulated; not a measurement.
{"material": "amorphous Lu₀.₆Zr₀.₄O₁.₇ on GaN", "family": "amorphous insulators on GaN and silicon carbide", "design": {"channel": "GaN", "host": "Lu", "guest": "Zr", "share": 0.4, "nitrogen": 0}, "what": "band alignment of amorphous Lu₀.₆Zr₀.₄O₁.₇ on GaN(0001)", "method": "The line-up is the mean of 10 stacks in r²SCAN, and the insulator's edges are the median of 6 vibrating cells in dielectric-dependent PBE0. All were quenched with the learned potential PET-MAD. The channel's edges are HSE06's, with spin–orbit coupling. The code is our DFT code, but for the channel's lattice and spin–orbit shift and the permittivity, which are VASP's. The interfaces are abrupt, with no interlayer. A stack has a gap if r²SCAN gives it over 0.3 eV at its one k-point. The others are averaged in, and the barriers are unsound if they are the majority. The optical permittivity is from r²SCAN in VASP.", "check_against_measurements": {"summary": "Barriers for holes were compared with 18 photoemission values from three groups, mostly of simple oxides on GaN. A change of insulator within one group's values was 0.63 eV off, against 1.03 eV for predicting no change, but among the metal oxides alone it was hardly better than predicting no change. Barriers for electrons failed the same check (1.6 eV off, no better than no change), and oxynitrides, the interface's own dipole and the other properties are unchecked.", "properties": {"barrier for holes": {"bar": "missed, with an error in a change of 0.63 eV, where 0.5 was allowed and predicting no change gives 1.03", "least_change_taken_as_resolved": "0.65 eV"}}, "failed": {"barrier for electrons": "an error in a change of 1.63 eV, against a bar of 0.50 and 1.60 for predicting no change"}}, "known_limit": "Against 12 measured cases on GaN and SiC, ten of this method's conduction edges were within about 0.8 eV, as often high as low. MgO's was about 3 eV too low, and that of an oxide of Al and Ti 1.5 eV too high. So a change in the barrier for electrons between insulators was no better than predicting none.", "caveats": ["By our own rule, a cell is partly crystallised if its cations' strongest Bragg peak is over half a perfect crystal's. Glassy ones have 0.15 to 0.4 of it, and some lie between.", "The hybrid's gaps of these glasses can miss those of real films by about 2 eV either way. Silica's is 9.9 eV against a measured 8.9 (Afanas'ev and Stesmans, 2000), and MgO's barriers on GaN are 2.3 eV for holes and 0.1 for electrons, against a measured 1.2 and 2.8 (Supardan and colleagues, 2019)."], "percent_of_stacks_with_a_gap": 100.0, "channel_gap_ev": 3.154, "values": {"electron_barrier_ev": 1.428, "hole_barrier_ev": 1.175, "insulator_gap_ev": 5.757, "density_g_cm3": 7.552, "optical_permittivity": 3.973}, "standard_errors_of_sampling": {"electron_barrier_ev": 0.125, "hole_barrier_ev": 0.102, "insulator_gap_ev": 0.092, "density_g_cm3": 0.038, "optical_permittivity": 0.026}, "partly_crystallised_but_counted_with_the_rest": {"stacks": "0 of 10", "cells_of_the_glass": "0 of 6"}, "definitions": "The barrier for holes is the channel's valence edge less the insulator's, and that for electrons is the insulator's conduction edge less the channel's. By our own rule, the glass's valence edge passes over one filled level for every 20 anions, which in oxides usually puts it 0.2 to 0.7 eV under the highest, and with nitrogen can put it further. Its conduction edge passes over up to as many empty levels that are spread over fewer than ten atoms.", "run_times": ["r²SCAN and HSE06 on the channel's crystal in our DFT code (4 atoms): 11 s on 16 vCPUs (Intel Xeon).", "melt, quench and vibrations of the glass with PET-MAD, 6 runs (100 atoms): 1,894 to 2,668 s each on 4 vCPUs (AMD EPYC).", "r²SCAN relaxation of the glass in our DFT code, 6 runs (100 atoms): 216 to 602 s each on 16 vCPUs (AMD EPYC).", "levels of the glass in our DFT code, once with HSE06 and twice with dielectric-dependent PBE0, 6 runs (100 atoms): 391 to 844 s each on 16 vCPUs (AMD EPYC, Intel Xeon).", "melt and quench of the insulator on the channel with PET-MAD, 10 runs (285 atoms): 1,438 to 1,776 s each on 16 vCPUs (AMD EPYC).", "r²SCAN relaxation of the stack in our DFT code, 10 runs (375 atoms): 479 to 1,778 s each on 16 vCPUs (AMD EPYC, Intel Xeon)."]}